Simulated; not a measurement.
{"formula": "ScZr3In4", "space_group": "P4/mmm", "property": "optical response and colour of a metal", "method": {"name": "r²SCAN", "program": "dft", "known_error": "In our tests on 21 metals, its reflectance near 633 nm missed the measured one by 4 percentage points in the median, but by 19 to 28 in copper, TiN and AuAl₂, and in an earlier test by 38 in VN."}, "notes": ["The spectrum is that of independent particles, without local fields or spin–orbit coupling. The free electrons' damping isn't calculated, but taken as 0.1 eV. The transitions between bands are smeared by 0.1 eV, and their lifetimes, which would smooth peaks and dips, are left out.", "A reflectance is a flat surface's at normal incidence, and the colour is that of its mirror reflection in daylight. They and ε are means over polarisations. The film is free-standing and has that mean ε, and the sunlight is AM1.5G. The sphere is far smaller than the wavelength, and a value for a range is a mean over photon energy.", "These are the figures of the magnetic order that is given, and can change much with that order. The plasma energy and colour can be far off if the moments are false.", "The lowest plasmon is taken as the first energy at which ε₁ rises through zero with an ε₂ under 2, or under 5 if that zero is sharp. The strongest peak of energy loss can lie far higher. Over 8 eV ε₁ often grazes zero, so the plasmon can be many eV wide, and another zero could have counted. Its energy hasn't been tested against measurement.", "The remaining notes are on the crystal's structure and ground state.", "r²SCAN can give a metal moments that are too large, or that the real one lacks, and can choose the wrong order."], "caution": "The crystal's structure or ground state is in some doubt; see the notes after the results.", "structure": {"cell": {"a": 3.156, "c": 17.673}, "sites": [["Sc", "1a", 0, 0, 0], ["Zr", "1b", 0, 0, 0.5], ["Zr", "2g", 0, 0, 0.2508], ["In", "2h", 0.5, 0.5, 0.1252], ["In", "2h", 0.5, 0.5, 0.3753]], "relaxed_in": "r²SCAN", "starting_structure": "a calculated one from the Alexandria database"}, "values": {"unscreened_plasma_energy_of_free_electrons_eV": 4.43, "least_unscreened_plasma_energy_over_polarisations_eV": 3.13, "polarisation_of_plasmon_and_onset": "across c", "lowest_plasmon_eV": 14.1, "interband_onset_eV": null, "reflectance_percent": {"450 nm": 47, "550 nm": 46, "633 nm": 47, "650 nm": 48}, "permittivity_at_633_nm": {"ε1": 4.0, "ε2": 17}, "interband_ε2": {"0.5 eV": 35, "0.75 eV": 24, "1 eV": 16, "1.25 eV": 17, "1.5 eV": 19, "2 eV": 16, "3 eV": 16, "5 eV": 12}, "colour_CIELAB": {"L*": 74, "a*": 1, "b*": 0, "C*": 1}, "sunlight_absorbed_by_an_opaque_piece_percent": 48, "daylight_through_a_10_nm_film_percent": 28, "width_of_hyperbolic_range_eV": 0.0, "absorption_of_a_small_sphere_in_water_um2_per_um3": {"400 to 700 nm": 14, "700 to 1350 nm": 6.9}, "mean_interband_ε2_from_800_to_2500_nm": 21}, "ground_state": {"method": "r²SCAN", "program": "dft", "energy_above_hull_meV_per_atom": 0, "magnetic_order": "ferromagnetic", "kind_of_order_is_decided_in_this_method": false}, "notes_on_the_results": {"notes": ["The free electrons' plasma energy is 4.43 eV (5.0 across c and 3.1 along c). The plasmon is given for light polarised across c, where the crystal conducts best. That polarisation's ε₁ first rises through zero at 1.30 eV, but with an ε₂ of 17 that is too damped to count as a plasmon. The lowest zero that is sharp, or has little loss, is the plasmon at 14.10 eV.", "For light polarised across c, the ε₂ of the transitions between bands is already over 1 at 0.3 eV, the lowest energy that is looked at, so no onset is given. A clear window, in which it stays under 1 just above the plasmon, is looked for only where the plasmon lies under 5 eV.", "The absorption of a small sphere of it in water has no strong, clear peak between 0.5 and 5 eV, but rises to 41 μm² per μm³ by 5 eV. The sphere's plasmon needs ε₁ near −3.5 and a small ε₂.", "From 4.52 eV to 5.68 eV, ε₁ is negative for one polarisation and positive for another, and that is the widest of several such stretches. But to count as hyperbolic it has to be larger in size than ε₂ in both, and no such range is 0.05 eV wide. Within that stretch it comes nearest at 4.82 eV, where ε is −3.3 + 14i across c and 2.6 + 11i along c.", "The remaining notes are on the crystal's structure and ground state.", "The magnetic order is undecided, since the lowest states are too close to rank with confidence."]}, "run_times": {"this_property": ["r²SCAN single point with independent-particle optics (8 atoms, 484 k-points, 242-point k-mesh for the optics, 123 bands, k·p interpolation between the k-points, spin-polarised): 2.5 min on 4 vCPUs (AMD EPYC)."]}}